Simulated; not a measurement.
{"formula": "InSe", "space_group": "Fm-3m", "property": "lattice thermal conductivity", "of": {"temperature_K": 300}, "method": {"name": "harmonic phonons by finite displacements in r²SCAN", "program": "Our DFT code for the forces and phonopy 4.13 for the interpolation, with our own scripts for the force constants and sums", "known_error": "In our tests of r²SCAN, 11 of 136 crystals with a measured structure had an imaginary mode, and in 7 crystals whose lowest mode was at 20i to 73i cm⁻¹, VASP's lay within 9 cm⁻¹ of it."}, "notes": ["The electrons are smeared by 0.15 eV, which weakens any anomaly that comes from the Fermi surface.", "In a metal an imaginary mode can depend on the functional: in our test on a compound without moments, one of about 70i cm⁻¹ in r²SCAN was a real 75 in PBEsol.", "The k-points can move a metal's low modes far: in our tests a denser mesh raised one by half in one metal, and made a large imaginary one real in another."], "caution": "The crystal's structure or ground state is in some doubt; see the notes after the results.", "values": {"conductivity_W_per_m_K": null}, "structure": {"cell": {"a": 5.862}, "sites": [["In", "4a", 0, 0, 0], ["Se", "4b", 0.5, 0.5, 0.5]], "relaxed_in": "r²SCAN", "starting_structure": "a calculated one from the Materials Cloud three-dimensional crystals database, as copied in the data set Massive Atomic Diversity"}, "ground_state": {"method": "r²SCAN", "program": "our DFT code", "energy_above_hull_meV_per_atom": 134, "magnetic_order": "none"}, "notes_on_the_results": {"notes": ["No conductivity was calculated, since the Boltzmann equation needs every phonon to be real.", "There are imaginary modes at 2 of the 8 wavevectors that were calculated. The lowest calculated mode is 24i cm⁻¹ at L. It has 100% of its kinetic energy on Se, and moves the atoms mostly along the wavevector. Se moves furthest. So the crystal, as calculated, would probably distort at 0 K, unless zero-point motion prevents it. Heat can make such a structure stable, which harmonic phonons can't show. The interpolation between the waves goes down to 35i cm⁻¹, which may be its own error.", "The remaining notes are on the crystal's structure and ground state.", "The crystal lies 134 meV per atom above another structure of this formula, one from the Materials Project in space group P6_3/mmc."]}, "run_times": {"this_property": ["Our DFT code, r²SCAN single point, 2 runs (2 atoms): 7 s (16×16×16 k-mesh) and 14 s (24×24×24 k-mesh) on 4 vCPUs (AMD EPYC).", "Our DFT code, r²SCAN single point, 13 runs: from 16 s (4 atoms, 2,048 k-points) to 3.3 min (8 atoms, 3,456 k-points) on 16 vCPUs (AMD EPYC), summing to 11 min.", "phonopy, phonon spectrum and thermal properties from given force constants (2 atoms): 2 s on 4 vCPUs (AMD EPYC).", "phonopy, phonon density of states from given force constants (2 atoms): 3 s on 4 vCPUs (AMD EPYC).", "Together these used 3.0 vCPU-hours."]}}